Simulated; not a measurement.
{"formula": "Mn3Fe(PO4)4", "space_group": "Cm", "property": "magnetic ground state among collinear orders", "method": {"name": "r²SCAN+U (U = 1.7 eV on Mn and 2.5 eV on Fe)", "program": "dft", "known_error": "On oxides and halides with a U in our tests, it told rightly whether a magnet has a net moment or is an antiferromagnet in 158 of 184, missed measured ordered moments by 0.3 μB on average, and gave an order to 10 of 11 that really have none. Its competing phases and elements may have used any of our builds. Put on one zero, their energies agreed within 0.13 meV per atom in nine of ten, but about one magnetic run in fifty ended in another state."}, "notes": ["The moments are spins alone, and a site's is that within a sphere whose radius is about 0.4 of its atom's shortest bond.", "A label such as Mn1 counts that element's sites, in the structure's order.", "In our tests on oxides, the gap in r²SCAN with a U missed measured ones by 0.5 eV on average, and was about as often too wide as too narrow."], "caution": "Some of these results are doubtful; see the notes after them.", "structure": {"cell": {"a": 19.414, "b": 11.803, "c": 4.804, "beta": 90.03}, "sites": [["Mn", "2a", 0, 0, 0], ["Mn", "2a", 0.2485, 0, 0.3326], ["Mn", "4b", 0.0347, 0.2509, 0.501], ["Mn", "4b", 0.2848, 0.2493, 0.8397], ["Fe", "2a", 0.5038, 0, 0.9809], ["Fe", "2a", 0.7548, 0, 0.3661], ["P", "2a", 0.0939, 0, 0.5208], ["P", "2a", 0.343, 0, 0.813], ["P", "2a", 0.5961, 0, 0.5304], ["P", "2a", 0.8469, 0, 0.8185], ["P", "4b", 0.191, 0.2527, 0.3194], ["P", "4b", 0.4411, 0.2483, 0.0218], ["O", "2a", 0.0814, 0, 0.2063], ["O", "2a", 0.1716, 0, 0.5695], ["O", "2a", 0.3296, 0, 0.1274], ["O", "2a", 0.4201, 0, 0.7646], ["O", "2a", 0.5832, 0, 0.2205], ["O", "2a", 0.6726, 0, 0.5919], ["O", "2a", 0.835, 0, 0.1287], ["O", "2a", 0.924, 0, 0.7579], ["O", "4b", 0.0591, 0.102, 0.6675], ["O", "4b", 0.0589, 0.3994, 0.68], ["O", "4b", 0.1131, 0.2532, 0.2715], ["O", "4b", 0.2034, 0.2517, 0.6344], ["O", "4b", 0.2253, 0.1506, 0.1715], ["O", "4b", 0.2265, 0.3548, 0.176], ["O", "4b", 0.3075, 0.102, 0.6677], ["O", "4b", 0.3104, 0.3994, 0.6672], ["O", "4b", 0.3632, 0.2489, 0.0694], ["O", "4b", 0.4534, 0.2489, 0.7066], ["O", "4b", 0.476, 0.1465, 0.1681], ["O", "4b", 0.476, 0.3506, 0.1669]], "relaxed_in": "r²SCAN+U (U = 1.7 eV on Mn and 2.5 eV on Fe)", "starting_structure": "a calculated one from the Materials Project"}, "values": {"magnetic_order": "ferrimagnetic", "kind_of_order_is_decided_in_this_method": false, "net_moment_μB_per_formula_unit": 0.0, "site_moments_μB": {"Mn1": 3.3, "Mn2": -3.29, "Mn3": -3.3, "Mn4": 3.3, "Fe1": 3.98, "Fe2": -3.98, "O4": 0.09, "O5": 0.09, "O6": -0.07, "O7": -0.08, "O10": 0.04, "O14": -0.05, "O16": -0.05, "O19": 0.05}, "list_of_orders": [{"order": "the ground state's order (spins opposed in all of the Fe2–Mn4 pairs at 3.79 Å, all of the Fe1–Mn3 pairs at 3.79 Å, all of the Mn2–Mn4 pairs at 3.85 Å, all of the Fe2–Mn1 pairs at 5.08 Å and all of the Mn1–Mn2 pairs at 5.09 Å)", "energy_meV_per_magnetic_atom": -17.9}, {"order": "spins opposed in all of the Fe2–Mn4 pairs at 3.79 Å, all of the Fe1–Mn3 pairs at 3.79 Å, all of the Mn2–Mn4 pairs at 3.85 Å, none of the Fe2–Mn1 pairs at 5.08 Å and all of the Mn1–Mn2 pairs at 5.09 Å", "energy_meV_per_magnetic_atom": -17.7}, {"order": "spins opposed in all of the Fe2–Mn4 pairs at 3.79 Å, all of the Fe1–Mn3 pairs at 3.79 Å, all of the Mn2–Mn4 pairs at 3.85 Å, all of the Fe2–Mn1 pairs at 5.08 Å and none of the Mn1–Mn2 pairs at 5.09 Å", "energy_meV_per_magnetic_atom": -17.7}, {"order": "Fe opposed to Mn (spins opposed in all of the Fe2–Mn4 pairs at 3.79 Å, all of the Fe1–Mn3 pairs at 3.79 Å, none of the Mn2–Mn4 pairs at 3.85 Å, all of the Fe2–Mn1 pairs at 5.08 Å and none of the Mn1–Mn2 pairs at 5.09 Å)", "energy_meV_per_magnetic_atom": -14.6}, {"order": "parallel spins", "energy_meV_per_magnetic_atom": 0}]}, "ground_state": {"method": "r²SCAN+U", "program": "dft", "energy_above_hull_meV_per_atom": 13}, "notes_on_the_results": {"notes": ["By their coarse meshes of k-points, the list's energies can be several meV off.", "The magnetic order is undecided, since the lowest states are too close to rank with confidence. One of them has a net moment of 1.0 μB per formula unit, and the values are for another. Its opposed Mn and Fe moments are equal, as in an antiferromagnet, and it counts as ferrimagnetic only because no symmetry relates their sites. Spins are opposed in all of the Fe2–Mn4 pairs at 3.78 Å and in all of the Fe1–Mn3 pairs at 3.78 Å.", "This is the lowest state found from 56 collinear starts. The list's distances and energies, per Mn or Fe atom, are from rougher runs with fewer k-points, on the structure relaxed from parallel spins. With the two compared states relaxed and with the full k-points, this state lies 18.8 meV per Mn or Fe atom below parallel spins. In rougher runs, whose k-points may differ, another magnetic order lies only 1.8 meV per Mn or Fe atom above the one that is given, and has a gap in r²SCAN+U that is about 0.4 eV narrower. The list leaves out further states, from −17.4 up.", "The electrons with a U may settle in several states, and this is the lowest that a search found in this cell."]}}